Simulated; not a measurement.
{"step": "MoOI2* → MoOI* + I*", "face": "hexagonal MoSi₂(10-11)", "about": "Part of a network of reactions for the thermal atomic layer deposition of MoSi2 on itself. The slab was cut from the crystal at rev-vdW-DF2's lattice (a = 4.612, c = 6.600 Å), and is 6.8 Å thick, with its lowest 45% of atoms held and Si outermost. In rev-vdW-DF2 it had the lowest surface energy, by only 0.7%, of 24 endings of 6 low-index faces that aren't polar, each in its smallest cell, at chemical potentials midway between those of the film's equilibria with its two neighbouring solids. In rev-vdW-DF2's tests of this slab with Cl, CO and an adatom, a finer k-mesh than the energies' moved an energy of adsorption by up to 0.02 eV (1.5%), a wider cell (where the site was the same) by 0.02 eV (1.3%), and more held layers by 0.03 eV (2.0%), where the percentages are of those energies' mean size. The solid MoSi2 of a cycle's reactions is the usual form, against which this one's static energy is +0.028 eV an atom in rev-vdW-DF2. The film is taken to be this form of the crystal, though it may grow in another, or be amorphous.", "method": "Plane-wave PAW DFT in our DFT code. rev-vdW-DF2 made the structures and vibrations, from starts that learned potentials proposed, and r²SCAN+rVV10, optB88-vdW and RPBE are single points on those structures. optB88-vdW is close kin to rev-vdW-DF2, so their agreement shows little, and RPBE has no dispersion, so it binds large fragments too weakly. A star marks what is adsorbed. Each fragment is alone in its cell on a clean face, where a film that grows is crowded and rough. Energies are electronic, with no zero-point energy unless they say so. The slab is Mo18Si42, with its lowest 27 atoms held, in a cell of 1.07 nm² by 22.5 Å, with a dipole correction. Its k-mesh is 2×2 shifted for structures and 3×3 for energies, which are extrapolated from a Gaussian smearing of 0.2 eV. Each energy had a search for lower electronic states. rev-vdW-DF2's also tested for a magnet, and the other methods have spin only where it found one. Wavenumbers are with the slab held still, so by the reduced mass the stretch of a bond to one of its atoms is too low, by up to about half where that atom is much the lighter. Reactants and products are each at their lowest found, and apart, from runs that aren't among those timed here. Atoms count as bonded within 1.22 times the sum of their covalent radii plus 0.1 Å, and hollows of different stacking aren't told apart.", "search": "The learned potential PET-MAD began 18 scans and 40 guesses with the bonds half made, and refined the lowest, which it also tried at 24 other places. Another learned potential climbed from 32 copies of the lowest tops. DFT tried 3 of the lowest paths, and a lower one may exist. Moves between sites and conformers are taken to be faster than the step. One calculator jumped between all these structures, which is the likely cause of any warning on its trajectory's energy.", "known_errors": ["Against 15 barriers of small molecules on Ru, Rh, Ir and NiAl, derived from measurements (three are those of functionals that match molecular beams, one of them RPBE), the mean absolute error was 0.41 eV (46% of the mean size) in rev-vdW-DF2, 0.50 (55%) in r²SCAN+rVV10, 0.35 (39%) in optB88-vdW and 0.16 (18%) in RPBE. On average rev-vdW-DF2 put the 7 from the gas 0.56 eV (77%) too low, the 5 splittings on the surface 0.29 eV (31%) too low and the 3 recombinations 0.28 eV (22%) too high. In rev-vdW-DF2, 29 differences between them of over 0.2 eV (0.87 on average) were 58% off, and 86% had the right sign. So rev-vdW-DF2 missed our pass mark (0.2 eV and 25%, with differences under 50% off and 85% right in sign). RPBE met it. Trends between faces are barely tested. No measured case had a halogen, a precursor or a large ligand, or was on Mo or a silicide.", "In all 26 whole reactions that were checked against tabulated enthalpies (of metal halides, carbonyls and RuO₄), all four methods put the way from the gaseous precursor to the film too far uphill, by a mean 1.6 to 1.9 eV a molecule (47% to 57% of the mean size). Their spread doesn't show this error, and how it's shared among the steps is unknown.", "A random 162 steps were searched again on PET-MAD alone, about three times as hard and from another seed. In rev-vdW-DF2 its top was over 0.1 eV lower (about 14% of a typical barrier) in 24, and that much higher in 11. Only 10 of the lower ones were converged saddles that lead to the products, and those were at most 0.5 eV lower.", "As a test of the program alone, VASP made r²SCAN+rVV10 single points on the same structures for 1099 steps of smaller fragments without spin. Its barriers differed from our DFT code's by a mean 0.004 eV (0.6% of their mean size), and by at most 0.03."], "outcome": "The top is a saddle that was converged on DFT's forces, with a negative curvature along its mode. DFT relaxations from its two sides gave the structures before and after it. Those could stop at 0.05 eV/Å, so either may be a shelf and no true minimum.", "top_above_the_reactants_eV": {"rev-vdW-DF2": 0.72, "r²SCAN+rVV10": 0.62, "optB88-vdW": 0.73, "RPBE": 0.58, "range": "0.15 eV, 23% of their mean size (0.11 eV without RPBE)"}, "reaction_energy_eV": {"rev-vdW-DF2": -0.07, "r²SCAN+rVV10": -0.14, "optB88-vdW": -0.05, "RPBE": 0.08, "range": "0.22 eV, of values near zero (0.09 eV without RPBE)", "signs": "differ, but only by RPBE's"}, "rates": {"about": "By transition-state theory, at kT/h over the highest in free energy of the top and the two sides, with no tunnelling, diffusion or count of equivalent paths. Where two fragments meet, a constant is per site, and is to be multiplied by both coverages. The adsorbate's atoms vibrate harmonically on a rigid slab, with imaginary modes and those under 50 cm⁻¹ raised to that, which understates the entropy of what is loosely bound.", "°C": [200, 300, 400], "forward": {"rev-vdW-DF2_zero_point_change_to_the_top_eV": 0.0, "rev-vdW-DF2_prefactor_over_the_top_at_300_°C_per_s": "1.5e+12", "log10_rate_constant_per_s": {"rev-vdW-DF2": [4.5, 5.9, 6.8], "r²SCAN+rVV10": [5.6, 6.7, 7.5], "optB88-vdW": [4.4, 5.8, 6.7], "RPBE": [6.1, 7.1, 7.9], "range": [1.7, 1.3, 1.2], "range_without_RPBE": [1.2, 0.9, 0.8]}}, "backward": {"rev-vdW-DF2_zero_point_change_to_the_top_eV": 0.0, "rev-vdW-DF2_prefactor_over_the_top_at_300_°C_per_s": "2.7e+12", "log10_rate_constant_per_s": {"rev-vdW-DF2": [4.1, 5.5, 6.5], "r²SCAN+rVV10": [4.3, 5.8, 6.8], "optB88-vdW": [4.1, 5.6, 6.6], "RPBE": [7.1, 8.1, 8.7], "range": [3.0, 2.6, 2.2], "range_without_RPBE": [0.2, 0.3, 0.3]}}}, "in_rev-vdW-DF2": {"apart": {"MoOI2*": "Mo to 2 Mo and 3 Si; I to 1 Si; O to 1 Mo and 1 Si", "MoOI*": "Mo to 2 Mo and 3 Si; I to 1 Si; O to 1 Mo and 1 Si", "I*": "I to 1 Mo and 1 Si"}, "along_the_path": {"before": {"eV_against_the_top_on_the_structures_mesh": -0.08, "parting_Mo1–I3_Å": 2.98, "bonded": "Mo to 1 Mo and 3 Si; I to 1 Si; O to 1 Mo and 1 Si"}, "top": {"eV_against_the_top_on_the_structures_mesh": 0.0, "parting_Mo1–I3_Å": 3.55, "bonded": "Mo to 1 Mo and 3 Si; I to 2 Si; O to 1 Mo and 1 Si"}, "after": {"eV_against_the_top_on_the_structures_mesh": -0.06, "parting_Mo1–I3_Å": 4.35, "bonded": "Mo to 2 Mo and 3 Si; I to 1 Si; O to 1 Mo and 1 Si"}}, "at_the_top": {"bonds_to_the_slab_Å": {"Mo1–Si(s)": [2.35, 2.46, 2.46], "Mo1–Mo(s)": [2.62], "I3–Si(s)": [2.78, 2.9], "O4–Si(s)": [1.68], "O4–Mo(s)": [2.15]}, "own_bonds_Å": {"Mo1–I2": 2.67, "Mo1–O4": 2.19}, "bader_charge_e": -1.46, "bader_charges_e": {"Mo1": 0.59, "I2": -0.37, "I3": -0.3, "O4": -1.38}, "work_function_eV": {"clean": 5.07, "with_it": 5.31}, "d_band_centre_of_the_bonded_atoms_when_clean_eV": -0.1, "largest_move_of_a_slab_atom_Å": 0.47, "wavenumbers_cm-1": "17i 31 34 40 96 107 172 220 250 312 388 605", "structure_Å": "Mo1 0.00 0.00 0.87; I2 0.42 -0.35 3.48; I3 -3.24 0.91 1.99; O4 -0.37 -2.14 0.62; Mo(s) 0.66 -1.52 -1.16; Si(s) -1.36 0.23 -1.18; Si(s) -0.24 2.32 0.07; Si(s) 2.09 0.78 0.12; Si(s) -4.26 1.33 -0.56; Si(s) -3.49 -1.28 0.11; Si(s) -1.79 -2.88 0.12"}}, "notes_on_the_results": {"doubts": ["I* moves an atom of the slab by 0.85 Å, so it doesn't simply lie on the face as that was cut."]}, "run_times": ["a search for a fragment's poses with the learned potential PET-MAD (64 atoms): 362 s on 16 vCPUs (AMD EPYC).", "a search for a step's saddles with the learned potential PET-MAD (64 atoms): 1,266 s on 16 vCPUs (Intel Xeon).", "rev-vdW-DF2 search for a saddle and its ends in our DFT code, with the learned potential PET-MAD choosing the steps, 2 runs (64 atoms): 110 to 2,146 s each on 16 vCPUs (AMD EPYC, Intel Xeon).", "rev-vdW-DF2 relaxation of a slab in our DFT code (60 atoms): 35 s on 16 vCPUs (Intel Xeon).", "rev-vdW-DF2 single point on a slab in our DFT code, with a search for lower electronic states, 3 runs (60 to 64 atoms): 17 to 202 s each on 16 vCPUs (AMD EPYC).", "r²SCAN+rVV10 single point on a slab in our DFT code, with a search for lower electronic states, 2 runs (60 to 64 atoms): 61 to 180 s each on 16 vCPUs (AMD EPYC, Intel Xeon).", "optB88-vdW single point on a slab in our DFT code, with a search for lower electronic states, 2 runs (60 to 64 atoms): 85 to 101 s each on 16 vCPUs (Intel Xeon).", "RPBE single point on a slab in our DFT code, with a search for lower electronic states, 2 runs (60 to 64 atoms): 28 to 34 s each on 16 vCPUs (Intel Xeon).", "searches for saddles and their ends with a learned potential, and not DFT (64 atoms): 37 s on one shared H100.", "rev-vdW-DF2 force constants of an adsorbate by finite differences in our DFT code (64 atoms): 620 s on 16 vCPUs (Intel Xeon)."]}